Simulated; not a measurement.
{"formula": "ThCl4", "space_group": "I4_1/amd", "property": "point defect", "of": {"defect": "O on Cl's site"}, "method": {"name": "HSE06 supercell at one k-point, with the atoms held where r²SCAN+rVV10 left them after a search in PBEsol, and corrected for its size", "program": "VASP 6.6.1, with our DFT code for the band gap and the permittivities, and pydefect 0.10.1 for the correction"}, "notes": ["Charges from +1 to −1 were calculated, in a supercell of 50 atoms whose images lie 11.3 Å apart. There, at one mean-value k-point, away from Γ, VASP relaxed ten defect structures with PBEsol, and then, with r²SCAN+rVV10, the best at each charge that the defect held. A relaxation stops, often at its first step in the second functional, once it is predicted to gain under 4 meV more in the first or 8 meV in the second, and that gain is counted. One that runs out of steps may have up to 50 meV left. The size correction (after Kumagai and Oba) uses a static permittivity of 6.5 to 11.2 by axis.", "Only the nearest neighbours are listed, so longer bonds may be left out.", "The remaining notes are on the crystal's structure and ground state.", "A real form can lie above another if it is made at high pressure or temperature. DFT can also misrank two forms, as r²SCAN puts rutile above anatase, and hcp Co above bcc.", "The gap of a halide in r²SCAN+rVV10 is typically 25 to 35% too narrow, by our tests.", "With spin–orbit coupling a gap in r²SCAN+rVV10 is usually too narrow, so it needn't be nearer the real one than the gap without."], "caution": "Some of these results are doubtful; see the notes after them.", "structure": {"origin_choice": 2, "cell": {"a": 8.508, "c": 7.46}, "sites": [["Th", "4a", 0, 0.75, 0.125], ["Cl", "16h", 0, 0.0629, 0.2024]], "relaxed_in": "r²SCAN+rVV10", "starting_structure": "a measured one from the Crystallography Open Database"}, "values": {"host_band_gap_eV": 5.32, "stable_charges": [1, -1], "transition_levels": [{"charges": "+1/-1", "above_valence_band_eV": 1.08, "below_conduction_band_eV": 4.24}]}, "ground_state": {"method": "r²SCAN+rVV10", "program": "our DFT code", "energy_above_hull_meV_per_atom": 14, "magnetic_order": "none"}, "notes_on_the_results": {"notes": ["VASP then ran HSE06 on three of the defect's structures and on the perfect cell, with the atoms held. Those are the states that were stable in r²SCAN or might become so, and the hybrid hasn't tested any other charge. The valence-band top is the perfect cell's highest level, moved by r²SCAN's step from its k-point to the true top, and the gap of 5.3 eV is HSE06's by our DFT code. These values leave out spin–orbit coupling, which narrows the ground state's gap by 0.13 eV.", "As the Fermi level rises through the gap, the defect's charge goes from +1 to −1. (+1/−1) lies 1.08 eV above the valence-band top and 4.24 eV below the conduction-band bottom. It takes more than one electron at once (negative U), and there the charge 0 lies 0.19 eV higher.", "Counting from the valence-band top, the study from r²SCAN+rVV10's energies, in the same gap, has (+1/−1) at 0.97 eV.", "At a charge of −1, it has 2 Th at 2.11 to 2.20 Å and 2 Cl at 2.88 to 3.35 Å, where Cl had 2 Th at 2.72 to 2.92 Å and 2 Cl at 3.19 Å, and lies 0.6 Å off the site. At a charge of +1, it has 1 Cl at 1.75 Å and 2 Th at 2.45 Å, where Cl had 2 Th at 2.72 to 2.92 Å and 2 Cl at 3.19 Å (of which 1 Cl is now 3.92 Å away), and lies 1.7 Å off the site.", "At a charge of +1, HSE06 leaves a force of 0.9 eV/Å, net of any in the perfect cell, on an atom, so that state might gain up to some tenths of an eV by relaxing.", "Much of the conduction-band bottom lies on Th, whose 5f levels r²SCAN+rVV10 misplaces, so the defect's levels are less sure than usual.", "HSE06 often makes so wide a gap too narrow, by a few tenths of an eV or, in the widest, by over 2 eV, so levels may lie further from one edge or both than is given, and one just inside the true gap may be missed.", "The remaining notes are on the crystal's structure and ground state.", "The crystal lies 14 meV per atom above another structure of this formula, one from the Materials Project in space group I4_1/a."], "on_the_method": {"known_error": "Only two deep acceptors' levels were checked, which were 0.06 and 0.13 eV deeper than measured."}}, "run_times": {"this_property": ["Our DFT code, r²SCAN single point, 2 runs (10 atoms): 5 s (32 k-points) and 11 s (144 k-points) on 4 vCPUs (AMD EPYC).", "Our DFT code, r²SCAN single point with band energies, 3 runs (10 atoms, 32 k-points): from 6 s (bands at 17 k-points) to 11 s (bands at 18 k-points) on 4 vCPUs (AMD EPYC), summing to 25 s.", "Our DFT code, HSE06 single point with band energies, 2 runs (10 atoms, 3×3×3 k-mesh): 25 s (bands at 1 k-point) and 33 s (bands at 2 k-points) on 16 vCPUs (AMD EPYC).", "Our DFT code, r²SCAN single point with band energies (10 atoms, 4×4×4 k-mesh, bands at 4 k-points): 8 s on 4 vCPUs (AMD EPYC).", "Our DFT code, r²SCAN DFPT Γ-point phonons, permittivity and Born charges with their ground state (10 atoms, 32 k-points, further k-points of its own for the field's response): 18 s on 16 vCPUs (AMD EPYC).", "pydefect, finite-size charge corrections, 11 runs: 2 s each on 4 vCPUs, summing to 22 s.", "Its runs, timed or not, include those on the perfect crystal, and the semilocal search for the defect's structures."]}}